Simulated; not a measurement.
{"formula": "Ni3ZnGa2", "space_group": "P4/mmm", "property": "orbital make-up of the electronic states", "method": {"name": "r²SCAN, with Löwdin's projections of the states", "program": "our DFT code", "known_error": "In our tests on 61 crystals, our DFT code and VASP agreed within 0.05 eV on a centre and 1 point on a share nine times in ten, but another choice of orbitals often changes a share by 10 to 60% of itself, and typically moves a centre by 0.1 eV, or by 0.3 for an early metal's d and 0.7 for a metal's p."}, "notes": ["Our DFT code projects the states on free atoms' orbitals, made orthogonal by Löwdin's method, and our own script averages over energy, so counts and shares are approximate.", "A shell's centre is the mean energy of the middle 80% of its filled states, over all its element's atoms, and its marks are the means around their 10% and 90% points. Its count includes its share of the bonds, so a formally empty shell has one too.", "In our tests against measurement (in arXiv:1505.05245 and arXiv:2007.11150), r²SCAN put the d states of Zn and Cd 1.6 to 3.2 eV too high.", "Energies are from the Fermi level, and states are counted down to −12 eV, or −17 for Zn 3d, Ga 4s and Ga 4p. A shell may have gaps between its marks, so its centre is a mean and needn't be a level. Weight in a distant band can pull a mark far out, and the centre too.", "Densities of states are of both spins, and are converged to about 5%, except beside narrow peaks and in dips. Those at the Fermi level are averaged over about 0.1 eV, so beside a steep edge they take in its tail.", "The rest of the states lies in shells that aren't named, such as most elements' outer s, or in no orbital, as between the atoms. Most metals' empty p shells aren't projected on, so their neighbours' counts and shares take in part of that weight."], "structure": {"cell": {"a": 2.874, "c": 8.578}, "sites": [["Ni", "1a", 0, 0, 0], ["Ni", "2g", 0, 0, 0.3291], ["Zn", "1d", 0.5, 0.5, 0.5], ["Ga", "2h", 0.5, 0.5, 0.1687]], "relaxed_in": "r²SCAN", "starting_structure": "a calculated one from the Alexandria database"}, "values": {"filled_shells": {"Ni 3d": {"electrons_per_atom": 9.0, "centre_eV": -2.08, "lower_mark_eV": -3.8, "upper_mark_eV": -1.0}, "Zn 3d": {"electrons_per_atom": 10.0, "centre_eV": -7.53, "lower_mark_eV": -7.9, "upper_mark_eV": -6.9}, "Ga 4s": {"electrons_per_atom": 1.1, "centre_eV": -7.85, "lower_mark_eV": -11.0, "upper_mark_eV": -4.2}, "Ga 4p": {"electrons_per_atom": 2.5, "centre_eV": -4.74, "lower_mark_eV": -9.2, "upper_mark_eV": -1.4}}, "states_at_the_fermi_level_per_eV_per_atom": 0.46, "mean_states_per_eV_per_atom_in_ranges_from_the_fermi_level": {"−1.5 to 0 eV": 0.84, "−0.3 to 0 eV": 0.58, "0 to 0.3 eV": 0.42, "0 to 1.5 eV": 0.3}, "shares_at_the_fermi_level_percent": {"Ni 3d": 62, "Ga 4p": 18, "Ga 4s": 3, "the rest": 16}, "states_at_the_fermi_level_per_eV_per_atom_of_its_element": {"Ni 3d": 0.58, "Zn 3d": 0.011, "Ga 4s": 0.048, "Ga 4p": 0.25}}, "ground_state": {"method": "r²SCAN", "program": "our DFT code", "energy_above_hull_meV_per_atom": 25, "magnetic_order": "none"}, "notes_on_the_results": {"notes": ["Within 1.5 eV of the Fermi level the density of states, per eV and atom and averaged over about 0.1 eV, is highest (2.89) at the lower end of that range. Within 1.5 eV of the Fermi level it is lowest (0.20) at the upper end of that range."]}, "run_times": {"this_property": ["Our DFT code, r²SCAN single point with density of states (6 atoms, 576 k-points, 4,232-point k-mesh for the density of states): 36 s on 4 vCPUs (Intel Xeon)."]}}